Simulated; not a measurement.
{"formula": "RbNdW2O8", "space_group": "C2/c", "property": "surface energy and band edges", "of": {"face": "(2 0 -1)", "termination": "O (out of 3 O), with 2 O (out of 3 O) at 0.73 Å, W at 1.16 Å, O at 1.27 Å, RbNd at 1.69 Å, O at 2.11 Å, W at 2.22 Å, 3 O at 2.66 Å, 3 O at 3.41 Å and W at 3.86 Å beneath it as cut"}, "method": {"name": "r²SCAN on a slab, with HSE06 for the band edges that are marked so", "program": "our DFT code", "known_error": "In our tests on ten faces, ionisation energies were on average 0.4 eV off in HSE06 and 0.8 in r²SCAN, and up to 1.1 and 1.7 too low (MgO), and seven faces' affinities 0.3 and 0.4 eV off on average, and up to 0.9 and 1.2; the surface energy is untested."}, "notes": ["The band edges are the crystal's own, and leave out the face's states in the gap.", "The cut isn't flat, but goes round some atoms.", "The band edges leave out the 4f levels of Nd, which may really lie in the gap and set the ionisation energy or the affinity.", "The slab is bare and stoichiometric. A learned potential (PET-OMat) chose its cut and starting positions, from which r²SCAN relaxed it, with its middle held. A reconstruction may have been missed.", "The values leave out spin–orbit coupling.", "The remaining notes are on the crystal's structure and ground state.", "Nd is calculated as trivalent, with its 4f electrons held in the core, so their moment and levels are left out. Its PAW file is pslibrary's, regenerated with an added f projector that was set by agreement with VASP.", "The gap in r²SCAN is usually too narrow, but the 4f levels that are left out, above all Pr's and Tb's, can really lie inside a wide gap, and make the real one narrower still.", "The ground state's values with spin–orbit coupling are our DFT code's without it, plus the changes that VASP finds in r²SCAN, since our DFT code can't add it with our PAW files that hold 4f electrons in the core."], "caution": "Some of these results are doubtful; see the notes after them.", "structure": {"cell": {"a": 10.822, "b": 10.681, "c": 7.685, "beta": 130.58}, "sites": [["Rb", "4e", 0, 0.1974, 0.25], ["Nd", "4e", 0, 0.7729, 0.25], ["W", "8f", 0.1921, 0.4992, 0.7325], ["O", "8f", 0.0249, 0.3947, 0.9757], ["O", "8f", 0.132, 0.0751, 0.6926], ["O", "8f", 0.1869, 0.4302, 0.4366], ["O", "8f", 0.2326, 0.1563, 0.137]], "relaxed_in": "r²SCAN", "starting_structure": "a calculated one from the Materials Project", "slab": {"atoms": 72, "thickness_A": 16.2, "surface_cell": {"a": 7.92, "b": 7.92, "gamma": 95.2}}}, "values": {"surface_energy_J_per_m2": 0.67, "ionisation_energy_eV": 6.91, "electron_affinity_eV": 2.68, "ionisation_energy_hse06_eV": 7.66, "electron_affinity_hse06_eV": 2.36, "gap_at_face_eV": 4.09, "filled_surface_states_above_valence_top_eV": 0.15, "tensile_surface_stress_averaged_over_directions_N_per_m": 0.6, "outer_atoms_move_out_from_slab_middle_A": {"O": -0.26}}, "ground_state": {"method": "r²SCAN", "program": "our DFT code", "energy_above_hull_meV_per_atom": 0, "magnetic_order_without_4f_moments": "none"}, "notes_on_the_results": {"notes": ["Relaxing moves Rb atoms by up to 1.6 Å, so the values are of a face that has rearranged, and may no longer end as it was cut.", "The cut breaks 12.8 Rb–O (2.92 to 3.40 Å), 6.4 Nd–O (2.39 to 2.72 Å) and 6.4 W–O (2.11 to 2.36 Å) bonds per nm², for the two new faces together."]}, "run_times": {"this_property": ["The learned potential PET-OMat, first guess at the structure, which DFT may not use (24 atoms): 19 s on 4 vCPUs (Intel Xeon).", "The learned potential PET-OMat, screening and relaxations of candidate slabs, 3 runs (at most 128 atoms): from 2.4 min (1 face) to 15 min (12 faces) on 16 vCPUs, summing to 23 min.", "Our DFT code, r²SCAN relaxation in a fixed cell, 5 runs (9 k-points, cell with vacuum): from 52 s (72 atoms, 8 steps) to 2.5 min (48 atoms, 13 steps) on 16 vCPUs (Intel Xeon), summing to 7.8 min.", "Our DFT code, r²SCAN relaxation in a fixed cell (48 atoms, 9 k-points, cell with vacuum, 8 steps): 5 s on one H100 GPU.", "Our DFT code, r²SCAN single point, 8 runs (cell with vacuum): from 15 s (48 atoms, 4 k-points) to 57 s (72 atoms, 9 k-points) on 16 vCPUs (Intel Xeon), summing to 3.8 min.", "Our DFT code, r²SCAN single point, 4 runs: from 12 s (24 atoms, 45 k-points) to 93 s (48 atoms, 9 k-points, cell with vacuum) on 4 vCPUs, summing to 2.5 min.", "Our DFT code, r²SCAN single point with band energies, 3 runs (72 atoms, 9 k-points, bands at 20 k-points, cell with vacuum): 72 to 97 s each on 16 vCPUs (Intel Xeon), summing to 4.0 min.", "Our DFT code, r²SCAN single point with band energies, 2 runs (24 atoms, bands at 1 k-point): 23 s (16 k-points) and 26 s (3×3×3 k-mesh) on 4 vCPUs (Intel Xeon).", "Our DFT code, HSE06 single point with band energies (24 atoms, 16 k-points, bands at 4 k-points): 1.9 min on 16 vCPUs (Intel Xeon).", "Our DFT code, HSE06 single point, 3 runs (48 atoms, 4 k-points, cell with vacuum): 13 to 25 min each on 16 vCPUs (Intel Xeon), summing to 51 min.", "Together these used 24 vCPU-hours and 5 s of an H100.", "These runs were for 3 cuts of its faces together."]}}